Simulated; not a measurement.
{"formula": "SrTa2O6", "space_group": "P4/mmm", "property": "lattice thermal conductivity", "of": {"temperature_K": 600}, "method": {"name": "the phonons' Boltzmann equation with three-phonon, four-phonon and isotope scattering, and wave-like tunnelling between branches, on forces from r²SCAN", "program": "The DFT code, phono3py 4.13 and FourPhonon 1.3, with our own scripts for the force constants", "known_error": "In our test of r²SCAN near 300 K on 7 crystals with such strongly damped phonons, it was typically a factor of 1.4 from the measured value, and mostly too low."}, "notes": ["The crystal is taken as perfectly ordered, and any mixing of its elements on one kind of site, as in a solid solution, would usually lower the conductivity, and greatly if their masses differ widely.", "The conductivity is a mean over directions, for the perfect lattice as it is at 0 K, whether or not that survives to this temperature.", "The force constants were fitted to the forces in 86 randomly displaced supercells, with Born charges found by perturbation theory with r²SCAN.", "The strongest bonds set the cubic forces' share, which says little of a loosely held atom.", "The carriers' medians are weighted by the heat that each mode carries, and that of the free path needn't be the product of the other two. These medians follow whichever modes still carry the heat, so more scattering can raise them.", "Branches are counted from the lowest at each wavevector.", "The phonons' mesh has 1,183 wavevectors, and a listed mode's share of the heat is that of all its equivalent wavevectors together. The modes nearest Γ also stand for the longer waves that the mesh misses, so their shares, and those of the lowest frequencies, depend on the mesh. The four-phonon rates are sampled at random, so the lifetime and share of a mode that is scattered mostly that way can be far off.", "Tunnelling between branches is in the conductivity, and is left out of the shares of the heat and of the medians.", "The grains' walls are taken to scatter every phonon. The values by axis within one grain have the bulk crystal's tunnelling.", "Wavevectors q are in the reciprocal axes of the conventional cell.", "The values leave out spin–orbit coupling.", "The remaining notes are on the crystal's structure and ground state.", "The gap in r²SCAN is typically 20 to 30% too narrow, by our tests."], "caution": "Some of these results are doubtful; see the notes after them.", "structure": {"cell": {"a": 3.932, "c": 7.969}, "sites": [["Sr", "1a", 0, 0, 0], ["Ta", "2h", 0.5, 0.5, 0.2605], ["O", "1c", 0.5, 0.5, 0], ["O", "1d", 0.5, 0.5, 0.5], ["O", "4i", 0, 0.5, 0.2334]], "relaxed_in": "r²SCAN", "starting_structure": "a calculated one from the Open Quantum Materials Database"}, "values": {"conductivity_W_per_m_K": 4.3, "conductivity_by_axis_W_per_m_K": {"a": 4.8, "b": 4.8, "c": 3.4}, "isotopically_pure_conductivity_W_per_m_K": 4.3, "conductivity_in_100_nm_grains_W_per_m_K": 3.9, "conductivity_by_axis_within_one_100_nm_grain_W_per_m_K": {"a": 4.4, "b": 4.4, "c": 3.0}, "frequency_below_which_heat_is_carried_in_100_nm_grains_cm-1": {"50%": 132, "90%": 349}, "percent_of_heat_by_the_lowest_three_branches_in_100_nm_grains": 40, "lattice_thermal_diffusivity_mm2_per_s": 1.5, "isochoric_heat_capacity_MJ_per_m3_K": 2.81, "heat_carriers": {"median_free_path_nm": 3.3, "median_speed_km_per_s": 3.5, "median_lifetime_ps": 0.99, "percent_of_heat_capacity_that_carries_half_the_heat": 5.1}, "frequency_below_which_heat_is_carried_cm-1": {"50%": 110, "90%": 336}, "percent_of_heat_by_frequency_cm-1": {"0 to 50": 16, "50 to 100": 30, "100 to 150": 16, "150 to 200": 9, "200 to 250": 9, "250 to 300": 6, "300 to 350": 4, "350 to 400": 3, "400 to 450": 2, "over 450": 4}, "percent_of_heat_by_branch": {"1": 16, "2": 17, "3": 12, "4": 7, "5": 5, "6": 5, "7 to 27": 38}, "modes_that_carry_the_most_heat": [{"branch": 1, "at": "q = (1/13, 0, 0)", "equivalent_wavevectors": 4, "frequency_cm-1": 19, "speed_km_per_s": 3.2, "lifetime_ps": 34, "percent_of_heat": 2.2}, {"branch": 3, "at": "q = (1/13, 0, 0)", "equivalent_wavevectors": 4, "frequency_cm-1": 50, "speed_km_per_s": 7.3, "lifetime_ps": 5.0, "percent_of_heat": 1.7}, {"branch": 2, "at": "q = (1/13, 0, 0)", "equivalent_wavevectors": 4, "frequency_cm-1": 22, "speed_km_per_s": 3.0, "lifetime_ps": 28, "percent_of_heat": 1.6}, {"branch": 1, "at": "q = (1/13, 0, 1/7)", "equivalent_wavevectors": 8, "frequency_cm-1": 27, "speed_km_per_s": 2.8, "lifetime_ps": 19, "percent_of_heat": 1.5}, {"branch": 3, "at": "q = (1/13, 0, 1/7)", "equivalent_wavevectors": 8, "frequency_cm-1": 58, "speed_km_per_s": 6.2, "lifetime_ps": 3.7, "percent_of_heat": 1.5}, {"branch": 1, "at": "q = (0, 0, 1/7)", "equivalent_wavevectors": 2, "frequency_cm-1": 16, "speed_km_per_s": 2.5, "lifetime_ps": 82, "percent_of_heat": 1.4}, {"branch": 2, "at": "q = (0, 0, 1/7)", "equivalent_wavevectors": 2, "frequency_cm-1": 16, "speed_km_per_s": 2.5, "lifetime_ps": 82, "percent_of_heat": 1.4}, {"branch": 3, "at": "q = (1/13, 1/13, 0)", "equivalent_wavevectors": 4, "frequency_cm-1": 62, "speed_km_per_s": 6.4, "lifetime_ps": 4.9, "percent_of_heat": 1.1}], "heat_capacity_weighted_anharmonic_linewidth_percent_of_frequency": 6.6, "cubic_forces_at_classical_thermal_displacements_percent_of_harmonic": 19, "four_phonon_percent_of_heat_carrying_phonons_scattering": 21, "tunnelling_percent_of_conductivity": 19}, "ground_state": {"method": "r²SCAN", "program": "dft", "energy_above_hull_meV_per_atom": 27, "magnetic_order": "none"}, "notes_on_the_results": {"notes": ["The conductivity would be 24% higher without four-phonon scattering, and 1% lower in the relaxation-time approximation.", "Our own correction for the longest sound waves, which phono3py's mesh samples poorly, gives 5% of the conductivity.", "Tunnelling isn't calculated again for the mean values without four-phonon scattering, with one isotope of each element and in grains, but is held at 0.84 W/(m K).", "By the fitted force constants, the lowest optical mode at Γ is 68 cm⁻¹, moving the atoms mostly perpendicular to c, with 98% of its kinetic energy on Ta; and the lowest mode of the waves that double the cell, at Z, is 38 cm⁻¹, moving the atoms mostly perpendicular to c, with 70% of its kinetic energy on Ta, 19% on Sr and 10% on O. Under 40 cm⁻¹ the fit can be off by tens of cm⁻¹, and can hide a weak instability.", "At 600 K its phonons are strongly damped. Heat then also shifts their frequencies, which is left out, and can change the value by a third or more.", "A separate calculation of its harmonic spectrum, by frozen waves, found no imaginary mode at its own wavevectors.", "The remaining notes are on the crystal's structure and ground state.", "The crystal lies 27 meV per atom above another structure of this formula, a measured one (COD 1534928) in space group Pnma."]}, "run_times": {"this_property": ["Drawing of randomly displaced supercells: 1 s on 4 vCPUs (Intel Xeon).", "r²SCAN single point, 88 runs: from 11 s (27 atoms, 12 k-points) to 49 s (45 atoms, 2×2×2 k-mesh) on 4 vCPUs (AMD EPYC), summing to 34 min.", "r²SCAN single point, 2 runs (45 atoms, 10 k-points): 9 to 13 s each on 16 vCPUs (AMD EPYC).", "r²SCAN DFPT permittivity and Born charges with their ground state (9 atoms, 64 k-points, further k-points of its own for the field's response): 21 s on 4 vCPUs (AMD EPYC).", "phono3py and FourPhonon, phonon Boltzmann transport with three-phonon scattering and randomly sampled four-phonon processes, after a fit of force constants to given forces (9 atoms, 1,183 three-phonon q-points): 2.5 min on 16 vCPUs (AMD EPYC).", "Together these used 3.1 vCPU-hours."]}}